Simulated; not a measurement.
{"formula": "Sm2US5", "space_group": "Pnma", "property": "effective masses", "method": {"name": "r²SCAN without spin–orbit coupling or phonons, as the bare bands' conductivity masses, averaged over each edge's carriers at 300 K", "program": "Our DFT code and BoltzTraP2 26.3.1", "known_error": "We have no test on magnets or on f bands, whose masses depend strongly on the functional."}, "notes": ["A carrier's mass is the harmonic mean over directions.", "The distance to the next band is the least at one k-point, among the states within 0.1 eV of the edge.", "A density-of-states mass is that of one band with both spins which would hold as many carriers.", "Real 4f levels, which are left out, can lie within the gap, and then take the place of a band edge.", "The moments are held in their order, which a real crystal may have lost at 300 K. Another order, even of nearly the same energy, can halve or double a heavy mass.", "In reality an actinide's 5f bands are much changed by spin–orbit coupling and by correlation, which are left out, so the figures for any edge that is made of them are only a rough guide.", "The remaining notes are on the crystal's structure and ground state.", "Sm is calculated as trivalent, with its 4f electrons held in the core, so their moment and levels are left out. Its PAW file is pslibrary's, regenerated with an added f projector that was set by agreement with VASP.", "Sm's empty 4f level may really lie below the conduction band, and narrow the gap.", "A partly filled 5f shell has several states in r²SCAN, and a calculation can end in one that is up to 0.1 eV per atom above the lowest, with another gap and another ranking of the magnetic orders.", "The ground state's moments on uranium are the spins alone, without the orbital moments that spin–orbit coupling brings. The real moments on uranium, and their order, may be quite different, or they may vanish.", "r²SCAN puts the filled 5f levels of uranium too high and the empty ones too low, so the real gap may be much wider than r²SCAN's.", "The ground state's band edges weren't searched for again with spin–orbit coupling, so its gap with that may be too wide. The ground state's two gaps alone don't show whether spin–orbit coupling has inverted the bands.", "With spin–orbit coupling a gap in r²SCAN is usually too narrow, unless the bands are inverted, so it needn't be nearer the real one than the gap without.", "The ground state's values with spin–orbit coupling are our DFT code's without it, plus the changes that VASP finds in r²SCAN, since our DFT code can't add it with our PAW files that hold 4f electrons in the core.", "r²SCAN can choose the wrong magnetic order, or give one to a crystal that really has none."], "caution": "Some of these results are doubtful; see the notes after them.", "structure": {"cell": {"a": 11.834, "b": 8.061, "c": 7.486}, "sites": [["Sm", "8d", 0.1779, 0.0006, 0.0181], ["U", "4c", 0.4893, 0.25, 0.0749], ["S", "4c", 0.2153, 0.25, 0.2993], ["S", "4c", 0.3148, 0.25, 0.8272], ["S", "4c", 0.4995, 0.25, 0.4585], ["S", "8d", 0.0982, 0.0425, 0.6605]], "relaxed_in": "r²SCAN", "starting_structure": "a calculated one from the Materials Project"}, "values": {"electron_mass_mₑ": 0.88, "electron_masses_by_direction_mₑ": {"along b": 0.78, "along a": 0.81, "along c": 1.1}, "electron_density_of_states_mass_mₑ": 0.51, "effective_density_of_conduction_states_at_300_K_per_cm3": 9.1e+18, "conduction_bottom_at": "Γ", "distance_to_the_next_conduction_band_of_its_spin_eV": 0.13, "distance_to_the_conduction_bottom_of_the_other_spin_eV": 0.36, "hole_mass_mₑ": 2.8, "hole_masses_by_direction_mₑ": {"along b": 1.1, "along c": 7.0, "along a": 30}, "hole_density_of_states_mass_mₑ": 2.5, "effective_density_of_valence_states_at_300_K_per_cm3": 9.7e+19, "valence_top_at": "Γ", "distance_to_the_next_valence_band_of_its_spin_eV": 0.0, "distance_to_the_valence_top_of_the_other_spin_eV": 1.12}, "ground_state": {"method": "r²SCAN", "program": "our DFT code", "energy_above_hull_meV_per_atom": 0, "magnetic_order_without_4f_moments": "ferromagnetic", "kind_of_order_is_decided_in_this_method": false}, "notes_on_the_results": {"notes": ["Spin–orbit coupling, which is left out, takes much of r²SCAN's gap, so the real masses may be far from these, and even several times lighter.", "The gap of these bands, 0.23 eV, is well under HSE06's, 1.54, so their edges may be other states than the real ones, or have other shapes.", "The remaining notes are on the crystal's structure and ground state.", "The magnetic order is undecided, since the lowest states are too close to rank with confidence.", "The gap depends on the order: in r²SCAN and on the same k-points, another state, with opposed spins and no net moment, has a gap that is 0.10 eV wider."]}, "run_times": {"this_property": ["Our DFT code, r²SCAN single point with band energies, 5 runs (32 atoms, 72 k-points, spin-polarised): from 3.0 min (bands at 24 k-points) to 7.8 min (bands at 320 k-points) on 16 vCPUs (AMD EPYC), summing to 27 min.", "BoltzTraP2, band interpolation and Boltzmann transport (32 atoms, 15 bands, 223 irreducible k-points): 4 s on 4 vCPUs (AMD EPYC).", "Together these used 7.2 vCPU-hours."]}}